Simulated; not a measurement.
{"title": "SbH₃(g) → SbH₂* + H*, at the two atoms of one dimer (bare Si and bare Ge) on Si(001)-2×1", "sort": "dissociative adsorption", "process": "epitaxy on Si from the vapour, or its doping, pretreatment or contamination", "equation": "SbH₃(g) → SbH₂* + H*", "surface": "Si(001)-2×1: rows of dimers, eight to a cell. It is clean. The site is the two atoms of one dimer (Si and Ge), which are bare. In the equation, * marks a group on the surface.", "molecules": ["stibine"], "series": [{"series": "dissociative adsorption, as the reaction changes (crystal: Si; face: (001)-2×1; cover of the other sites: none; at the two atoms of one dimer (bare Si and bare Ge))", "what_changes": "the reaction", "here": "SbH₃(g) → SbH₂* + H*"}, {"series": "dissociative adsorption, as the site's atoms change (reaction: SbH₃(g) → SbH₂* + H*; crystal: Si; face: (001)-2×1; cover of the other sites: none; site: the two atoms of one dimer)", "what_changes": "the site's atoms", "here": "at the two atoms of one dimer (bare Si and bare Ge)"}, {"series": "dissociative adsorption, as the cover of the other sites changes (reaction: SbH₃(g) → SbH₂* + H*; crystal: Si; face: (001)-2×1; at the two atoms of one dimer (bare Si and bare Ge))", "what_changes": "the cover of the other sites", "here": "none"}, {"series": "dissociative adsorption, as the site changes (reaction: SbH₃(g) → SbH₂* + H*; crystal: Si; face: (001)-2×1; cover of the other sites: none; site's atoms: Si and Ge)", "what_changes": "the site", "here": "at the two atoms of one dimer (bare Si and bare Ge)"}], "method": {"slab": "The slab has 7 atomic layers, and was built at the bulk's r²SCAN+rVV10 lattice constants. Its lowest two layers are held, as is the underside's ending of H. The top's reconstruction and cover were chosen, and weren't tested against others. For this record DFT relaxed all but the 64 held atoms of the slab's 144 (GeSi₁₁₁H₃₂), in a periodic cell of 15.37 by 15.37 Å at 90° (2.36 nm²) that is 25 Å high.", "dft": "Plane-wave PAW DFT in our DFT code, with a cutoff of 510 eV (around which the plane waves fade out), the single k-point (0.25, 0.25), Gaussian smearing of 0.02 eV and a dipole correction. Each gas is one molecule in a box, at the same cutoff. Structures were converged on r²SCAN+rVV10's own forces, to 0.03 eV/Å unless a doubt says otherwise, by our optimiser, in which a learned potential only chooses the next point. Each energy is then a single point with a search for lower electronic states, magnetic ones included. The values in HSE06-D3(BJ), rev-vdW-DF2 and RPBE are such single points on r²SCAN+rVV10's structures, and not those methods' own minima or saddles. RPBE has no dispersion term, so can put a state that dispersion binds, as it does a large adsorbed molecule, far too high.", "search": "Paths were searched with the potential PET-MAD (PET-MAD-S 1.6, learned from r²SCAN without spin), with D3(BJ) added. From 2 choices of reacting atoms it relaxed 208 poses with the bonds half made, tried to climb from 26 of them to saddles, and drove the bonds from 36 other starts, and found 16 paths, repeats included. The choices were of these sorts: SbH₂ goes to the Si atom and H to the Ge atom; SbH₂ goes to the Ge atom and H to the Si atom. Some of those tries were on this slab with its other bare atoms of group IV capped by H, since the potential can let them catch the fragments. A saddle from there was only a first guess on the bare slab. 2 of the lowest paths were then tried in DFT. The record gives one that runs downhill from the gas if there is one, and otherwise the lowest, preferring those without side reactions. Each saddle has a negative curvature in DFT, and was followed down on both sides. A lower path, or another reaction altogether, may exist. Any barrier between the gas and the path's start wasn't searched for in DFT.", "zero_point_terms": "They are harmonic, from the vibrations of 10 atoms at and around the reacting bonds, with all the others held. Each is for r²SCAN+rVV10's own states, and needn't suit a method whose value is between others.", "warnings": "The optimiser's points go through the program's interface for dynamics, which can warn of a trajectory's energy whenever the search jumps to an unrelated structure. A real change of electronic state at a given structure shows against its single point, and is then listed as a doubt."}, "known_errors": ["This sort of step missed our check against measurements. Against 3 measured activation energies of hydrides' and HCl's sticking on Si(001) and Ge(001), with zero-point terms added and the lowest of our mechanisms for each, r²SCAN+rVV10 was off by 0.33 eV on average (98% of their mean size), and too low in each. On the same structures the error was 0.26 eV (77%) in HSE06-D3(BJ), 0.21 eV (62%) in rev-vdW-DF2, 0.19 eV (57%) in RPBE. An apparent activation energy of sticking is only a rough measure of the saddle's energy from the gas.", "In 94 random steps of this kind, a second search with two to four times the tries found a path more than 0.1 eV lower, or one with no barrier, in 6, where barriers averaged 1.0 eV. Six slower ones hadn't ended, and neither search can find a mechanism that wasn't among its routes.", "On our structures, mostly of non-metals, VASP's single points repeated 133 of r²SCAN+rVV10's barriers to 0.008 eV on average (1% of their mean size), and 159 reaction energies to 0.012 eV (1%). A finer k-mesh moved such values by under 0.01 eV on average (under 1%), and by 0.17 eV at most.", "Energies are electronic ones, extrapolated to no smearing, with no zero-point, thermal or entropy terms and no spin–orbit coupling. They hold for this slab and coverage, and the slab's size wasn't varied for this case."], "doubts": ["Some of these results are doubtful; see the notes after them."], "reacting_bonds": {"site_and_mechanism": "SbH₂ goes to the Si atom and H to the Ge atom", "bonds_to_form": ["Sb145–Si11", "H146–Ge12"], "bonds_to_break": ["Sb145–H146"]}, "outcome": "One saddle was found on the path.", "values": [{"quantity": "barrier", "definition": "The energy of the saddle less that of the path's start.", "eV": {"r²SCAN+rVV10": 0.62, "HSE06-D3(BJ)": 0.7, "rev-vdW-DF2": 0.61, "RPBE": 0.6}, "agreement": "The slab's 3 methods with dispersion span 0.09 eV, or 15% of r²SCAN+rVV10's value.", "zero_point_term_to_add_eV": {"r²SCAN+rVV10": -0.07}}, {"quantity": "saddle's energy from the gas", "definition": "The energy of the saddle less that of the reactants apart. It's negative where the saddle lies below the gas's level.", "eV": {"r²SCAN+rVV10": -0.41, "HSE06-D3(BJ)": -0.54, "rev-vdW-DF2": -0.24, "RPBE": 0.19}, "agreement": "The slab's 3 methods with dispersion agree on the sign, and span 0.30 eV, or 73% of r²SCAN+rVV10's value. RPBE, without dispersion, has the opposite sign to r²SCAN+rVV10.", "zero_point_term_to_add_eV": {"r²SCAN+rVV10": -0.01}}, {"quantity": "reverse barrier", "definition": "The energy of the saddle less that of the path's end.", "eV": {"r²SCAN+rVV10": 1.83, "HSE06-D3(BJ)": 1.84, "rev-vdW-DF2": 1.69, "RPBE": 1.66}, "agreement": "The slab's 3 methods with dispersion span 0.15 eV, or 8% of r²SCAN+rVV10's value.", "zero_point_term_to_add_eV": {"r²SCAN+rVV10": -0.08}}, {"quantity": "adsorption energy", "definition": "The energy of the path's start less that of the reactants apart. It's negative where the gas binds. In that state Si11–Sb145 formed already, though none of the step's bonds has parted. Only places near the reacting sites were searched.", "eV": {"r²SCAN+rVV10": -1.02, "HSE06-D3(BJ)": -1.24, "rev-vdW-DF2": -0.85, "RPBE": -0.41}, "agreement": "The slab's 3 methods with dispersion agree on the sign, and span 0.39 eV, or 38% of r²SCAN+rVV10's value. RPBE, without dispersion, has the same sign as r²SCAN+rVV10.", "zero_point_term_to_add_eV": {"r²SCAN+rVV10": 0.06}}, {"quantity": "reaction energy", "definition": "The energy of the path's end less that of the reactants apart. It's negative where the step releases energy. The product is the minimum in which this path ends, and may not be the lowest.", "eV": {"r²SCAN+rVV10": -2.24, "HSE06-D3(BJ)": -2.38, "rev-vdW-DF2": -1.94, "RPBE": -1.47}, "agreement": "The slab's 3 methods with dispersion agree on the sign, and span 0.44 eV, or 20% of r²SCAN+rVV10's value. RPBE, without dispersion, has the same sign as r²SCAN+rVV10.", "zero_point_term_to_add_eV": {"r²SCAN+rVV10": 0.07}}, {"quantity": "reaction energy to the lowest product found", "definition": "The same equation's energy, to the lowest product of a separate search over sites and conformers, which a learned potential proposed and DFT relaxed. No path to that product was calculated. This case's series take this value. Its route or site, before it relaxed: SbH₂ goes to the Ge atom and H to the Si atom. In it Si11 is bonded to H146, Si27, Si23 and Ge12; Ge12 is bonded to Si24, Si28, Si11 and Sb145; Sb145 is bonded to H147, H148 and Ge12; H146 is bonded to Si11.", "eV": {"r²SCAN+rVV10": -2.38, "HSE06-D3(BJ)": -2.48, "rev-vdW-DF2": -2.09, "RPBE": -1.64}, "agreement": "The slab's 3 methods with dispersion agree on the sign, and span 0.39 eV, or 16% of r²SCAN+rVV10's value. RPBE, without dispersion, has the same sign as r²SCAN+rVV10."}], "rate_constants": {"about": "log₁₀ of rates in s⁻¹ over one saddle at one site, by harmonic transition-state theory. Each takes its method's energies, and r²SCAN+rVV10's quantum vibrations of the atoms that the zero-point terms cover, with those under 50 cm⁻¹ raised to that. The spread is that of the methods with dispersion. It isn't the whole error, since tunnelling, other paths, anharmonic motion and the other atoms' entropy are left out. None is given where a barrier is too low for the theory, or from a molecule that the method binds by under 3kT. They haven't been checked against measurements, and aren't rates of growth or etching.", "tables": [{"of": "From the gas over the saddle. It's for a free site and an ideal gas at 1 Torr, and holds while adsorbed molecules mostly desorb again. None is given where they would mostly fill the site.", "rates": [{"celsius": 400, "log10_per_second": {"r²SCAN+rVV10": null, "HSE06-D3(BJ)": null, "rev-vdW-DF2": 3.7, "RPBE": 0.4}}, {"celsius": 600, "log10_per_second": {"r²SCAN+rVV10": 4.4, "HSE06-D3(BJ)": null, "rev-vdW-DF2": 3.4, "RPBE": 0.9}}, {"celsius": 800, "log10_per_second": {"r²SCAN+rVV10": 4.1, "HSE06-D3(BJ)": null, "rev-vdW-DF2": 3.3, "RPBE": 1.3}}, {"celsius": 1000, "log10_per_second": {"r²SCAN+rVV10": 3.9, "HSE06-D3(BJ)": 4.4, "rev-vdW-DF2": 3.2, "RPBE": 1.5}, "spread_in_decades": 1.2}]}, {"of": "From the path's start over the saddle. The molecule can desorb instead, so this doesn't rank gases by how readily they react.", "rates": [{"celsius": 400, "log10_per_second": {"r²SCAN+rVV10": 8.1, "HSE06-D3(BJ)": 7.4, "rev-vdW-DF2": 8.1, "RPBE": 8.2}, "spread_in_decades": 0.7}, {"celsius": 600, "log10_per_second": {"r²SCAN+rVV10": 9.0, "HSE06-D3(BJ)": 8.5, "rev-vdW-DF2": 9.1, "RPBE": 9.1}, "spread_in_decades": 0.6}, {"celsius": 800, "log10_per_second": {"r²SCAN+rVV10": 9.7, "HSE06-D3(BJ)": 9.3, "rev-vdW-DF2": 9.7, "RPBE": 9.7}, "spread_in_decades": 0.4}, {"celsius": 1000, "log10_per_second": {"r²SCAN+rVV10": 10.1, "HSE06-D3(BJ)": 9.7, "rev-vdW-DF2": 10.1, "RPBE": 10.2}, "spread_in_decades": 0.4}]}, {"of": "Backwards from the path's end over the saddle.", "rates": [{"celsius": 400, "log10_per_second": {"r²SCAN+rVV10": -0.1, "HSE06-D3(BJ)": -0.1, "rev-vdW-DF2": 0.9, "RPBE": 1.2}, "spread_in_decades": 1.0}, {"celsius": 600, "log10_per_second": {"r²SCAN+rVV10": 3.0, "HSE06-D3(BJ)": 3.0, "rev-vdW-DF2": 3.8, "RPBE": 4.0}, "spread_in_decades": 0.8}, {"celsius": 800, "log10_per_second": {"r²SCAN+rVV10": 4.9, "HSE06-D3(BJ)": 4.9, "rev-vdW-DF2": 5.6, "RPBE": 5.7}, "spread_in_decades": 0.7}, {"celsius": 1000, "log10_per_second": {"r²SCAN+rVV10": 6.3, "HSE06-D3(BJ)": 6.2, "rev-vdW-DF2": 6.8, "RPBE": 6.9}, "spread_in_decades": 0.6}]}]}, "notes": ["HSE06-D3(BJ)'s values are less sure, since the program warned of the surface before the step, the path's start, the saddle and the path's end (dispersion reference change)."], "states": {"about": "All of these are r²SCAN+rVV10's, unless a key names another method. An atom's number is its place in the cell, and a bonded neighbour is any atom within about 1.3 times the sum of the covalent radii, which at a saddle can be a mere contact. Energies count from the surface before the step, with any arriving gas far away. An imaginary wavenumber is from DFT's curvature along a direction that the optimiser's model gave, so its size is a lower limit. Stiff vibrations are the harmonic ones above 1300 cm⁻¹, of the atoms around the reacting bonds alone. Bader's charges are left out where their basins were doubtful, and on a slab with covalent bonds between like atoms, where their signs can mislead. Löwdin's are on another scale, and are too positive by the electrons that their orbitals miss, as their mean shows. A slab's gap and edges are those of the whole thin slab at its k-points, surface states and underside included, so they aren't the material's own. Those points omit Γ, so they can overstate even the slab's gap, and serve only to compare states. Where a molecule has no bound empty level, its LUMO is a state of its box. The dipole is the whole cell's, and is positive where its positive end is on top.", "in_order": [{"state": "the surface before the step", "is": "a minimum", "bonded_neighbours_Å": {"Si11": "Si23 2.33, Si27 2.33, Ge12 2.45", "Ge12": "Si11 2.45, Si24 2.47, Si28 2.47"}, "loewdin_charges_e": {"Si11": 0.27, "Ge12": -0.16, "mean of all atoms": 0.04}, "gap_eV": {"r²SCAN+rVV10": 0.59, "HSE06-D3(BJ)": 0.97}, "band_edges_from_the_vacuum_eV": {"r²SCAN+rVV10": {"highest_filled": -5.33, "lowest_empty": -4.74}, "HSE06-D3(BJ)": {"highest_filled": -5.49, "lowest_empty": -4.53}}, "dipole_e_Å": -0.3}, {"state": "the arriving gas", "is": "a molecule of SbH₃", "lengths_Å": {"Sb145–H146": 1.71}, "stiff_vibrations_per_cm": [1952, 1958, 1958], "bonded_neighbours_Å": {"Sb145": "H148 1.71, H147 1.71, H146 1.71", "H146": "Sb145 1.71"}, "loewdin_charges_e": {"Sb145": 0.31, "H146": -0.06, "mean of all atoms": 0.04}, "homo_lumo_gap_eV": {"r²SCAN+rVV10": 6.06, "HSE06-D3(BJ)": 6.45}}, {"state": "the path's start", "is": "a minimum", "energy_eV": -1.02, "lengths_Å": {"Sb145–Si11": 2.62, "H146–Ge12": 4.26, "Sb145–H146": 1.69}, "stiff_vibrations_per_cm": [1986, 2019, 2030], "bonded_neighbours_Å": {"Si11": "Si23 2.36, Si27 2.36, Ge12 2.51, Sb145 2.62", "Ge12": "Si28 2.47, Si24 2.48, Si11 2.51", "Sb145": "H146 1.69, H148 1.69, H147 1.69, Si11 2.62", "H146": "Sb145 1.69"}, "loewdin_charges_e": {"Si11": 0.06, "Ge12": -0.2, "Sb145": 0.72, "H146": -0.01, "mean of all atoms": 0.04}, "gap_eV": {"r²SCAN+rVV10": 0.63, "HSE06-D3(BJ)": 1.01}, "dipole_e_Å": 0.22}, {"state": "the saddle", "is": "a saddle", "energy_eV": -0.41, "lengths_Å": {"Sb145–Si11": 2.59, "H146–Ge12": 2.14, "Sb145–H146": 1.84}, "angles_deg": {"H146–Sb145–Si11": 82, "Sb145–H146–Ge12": 115}, "imaginary_wavenumber_per_cm": 768, "stiff_vibrations_per_cm": [1329, 1902, 2002], "bonded_neighbours_Å": {"Si11": "Si23 2.34, Si27 2.34, Ge12 2.49, Sb145 2.59", "Ge12": "Si24 2.44, Si28 2.44, Si11 2.49", "Sb145": "H148 1.69, H147 1.71, H146 1.84, Si11 2.59", "H146": "Sb145 1.84"}, "loewdin_charges_e": {"Si11": 0.03, "Ge12": -0.19, "Sb145": 0.57, "H146": 0.01, "mean of all atoms": 0.04}, "gap_eV": {"r²SCAN+rVV10": 0.63, "HSE06-D3(BJ)": 1.01}, "dipole_e_Å": 0.16}, {"state": "the path's end", "is": "a minimum", "energy_eV": -2.24, "lengths_Å": {"Sb145–Si11": 2.6, "H146–Ge12": 1.53, "Sb145–H146": 4.1}, "stiff_vibrations_per_cm": [1856, 1908, 2067], "bonded_neighbours_Å": {"Si11": "Si23 2.36, Si27 2.36, Ge12 2.44, Sb145 2.60", "Ge12": "H146 1.53, Si28 2.40, Si24 2.40, Si11 2.44", "Sb145": "H148 1.72, H147 1.72, Si11 2.60", "H146": "Ge12 1.53"}, "loewdin_charges_e": {"Si11": 0.05, "Ge12": 0.06, "Sb145": 0.26, "H146": -0.01, "mean of all atoms": 0.04}, "gap_eV": {"r²SCAN+rVV10": 0.64, "HSE06-D3(BJ)": 1.02}, "dipole_e_Å": -0.19}]}, "structures": {"about": "Positions in Å of the reacting groups and the atoms that hold them, with the vacuum along +z. The slab is periodic in its plane, so two bonded atoms may be printed a cell apart. The minima and saddles are r²SCAN+rVV10's.", "the path's start": "Si11 8.52 7.68 14.77; Ge12 10.94 7.68 15.43; Si23 7.82 5.68 13.74; Si24 11.42 5.87 13.81; Si27 7.80 9.70 13.78; Si28 11.42 9.50 13.81; Sb145 7.27 7.51 17.06; H146 7.99 6.63 18.31; H147 5.71 6.84 17.05; H148 6.94 8.95 17.89", "the saddle": "Si11 8.40 7.68 14.79; Ge12 10.84 7.68 15.27; Si23 7.79 5.66 13.76; Si24 11.42 5.83 13.78; Si27 7.79 9.71 13.79; Si28 11.43 9.54 13.80; Sb145 8.23 7.48 17.37; H146 10.05 7.30 17.22; H147 7.07 6.59 18.25; H148 8.03 9.01 18.06", "the path's end": "Si11 8.29 7.68 14.99; Ge12 10.73 7.68 15.04; Si23 7.81 5.72 13.78; Si24 11.42 5.78 13.75; Si27 7.80 9.66 13.79; Si28 11.42 9.59 13.76; Sb145 7.34 7.51 17.40; H146 11.33 7.68 16.46; H147 5.75 7.45 16.74; H148 7.26 9.22 17.52"}, "notes_on_the_results": {"doubts": ["The program warned of the lowest product in HSE06-D3(BJ) (dispersion reference change).", "Another proposed path, which might be lower, came to nothing in DFT. It reacted in another way first."]}, "run_times": ["relaxations with the learned potential PET-MAD and D3(BJ) (144 atoms): 45 s on 8 vCPUs (Intel Xeon).", "r²SCAN+rVV10 relaxation in our DFT code, with the learned potential PET-MAD choosing the steps, 9 runs (144 to 148 atoms): 54 to 146 s each on 16 vCPUs (AMD EPYC).", "r²SCAN+rVV10 single point in our DFT code, with a search for lower electronic states, 12 runs (144 to 148 atoms): 119 to 322 s each on 16 vCPUs (AMD EPYC, AMD EPYC 9755).", "search for the step's paths with the learned potential PET-MAD and D3(BJ), 2 runs (148 to 162 atoms): 4,048 to 6,101 s each on 16 vCPUs (AMD EPYC).", "r²SCAN+rVV10 relaxation of a molecule in our DFT code, with the learned potential PET-MAD choosing the steps (4 atoms): 17 s on 8 vCPUs (AMD EPYC).", "r²SCAN+rVV10 single point of a molecule in our DFT code, with a search for lower electronic states (4 atoms): 16 s on 8 vCPUs (AMD EPYC).", "r²SCAN+rVV10 search for saddles and their ends in our DFT code, with the learned potential PET-MAD choosing the steps (148 atoms): 3,418 s on 16 vCPUs (AMD EPYC).", "search for the lowest product with the learned potential PET-MAD and D3(BJ) (148 atoms): 382 s on 16 vCPUs (Intel Xeon).", "rev-vdW-DF2 single point in our DFT code, with a search for lower electronic states, 2 runs (144 to 148 atoms): 67 s each on 16 vCPUs (AMD EPYC).", "RPBE single point in our DFT code, with a search for lower electronic states, 2 runs (144 to 148 atoms): 48 to 116 s each on 16 vCPUs (AMD EPYC, AMD EPYC 9755).", "HSE06-D3(BJ) single point in our DFT code, with a search for lower electronic states (148 atoms): 28 s on one H100.", "rev-vdW-DF2 single point of a molecule in our DFT code, with a search for lower electronic states (4 atoms): 13 s on 8 vCPUs (AMD EPYC).", "RPBE single point of a molecule in our DFT code, with a search for lower electronic states (4 atoms): 8 s on 8 vCPUs (AMD EPYC).", "HSE06-D3(BJ) single point of a molecule in our DFT code, with a search for lower electronic states (4 atoms): 15 s on 8 vCPUs (AMD EPYC).", "HSE06-D3(BJ) single point in our DFT code, with a search for lower electronic states (144 atoms): 21 s on one H200.", "rev-vdW-DF2 single points on 3 structures in our DFT code, with a search for lower electronic states (148 atoms): 270 s on 16 vCPUs (AMD EPYC).", "RPBE single points on 3 structures in our DFT code, with a search for lower electronic states (148 atoms): 193 s on 16 vCPUs (AMD EPYC).", "HSE06-D3(BJ) single points on 3 structures in our DFT code, with a search for lower electronic states (148 atoms): 68 s on one H200.", "r²SCAN+rVV10 force constants by finite differences in our DFT code, 4 runs (144 to 148 atoms): 310 to 994 s each on 16 vCPUs (AMD EPYC).", "r²SCAN+rVV10 force constants by finite differences in our DFT code (4 atoms): 52 s on 8 vCPUs (AMD EPYC)."]}